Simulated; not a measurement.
{"material": "amorphous Si₅₁B₃₆Y₁₃ oxide", "nominal_atomic_percent": {"B": 13.07, "O": 63.7, "Si": 18.51, "Y": 4.72}, "how_its_cells_were_made": "The learned potential PET-MAD-S 1.6 cooled 6 melts of about 101 atoms (starting temperature 3800 to 4400 K) at 100 to 120 K/ps, with its pressure corrected to DFT's, to 45% of their starting temperature, and then to 300 K in a few ps. VASP, in r²SCAN+rVV10 without spin, then relaxed each glass's atoms and volume at 0 K. Springs kept the hot anions from pairing. So fast a quench leaves more disorder than a real glass has, and the composition may really crystallise or unmix.", "cell": "Number 6 of 6. One cell's values scatter about the glass's.", "atoms_in_the_cell": {"B": 13, "O": 65, "Si": 19, "Y": 5}, "structure": {"method": "A learned potential's quench, last relaxed in r²SCAN+rVV10 by our DFT code.", "cubic_cell_side_angstrom": 11.062, "positions_angstrom": {"B": [[10.1, 10.74, 7.82], [0.98, 4.06, 1.05], [1.01, 1.77, 2.11], [9.02, 7.67, 8.13], [2.62, 3.43, 7.27], [8.15, 6.54, 5.93], [0.84, 6.96, 5.69], [7.56, 5.41, 10.79], [7.18, 1.03, 2.85], [7.75, 5.77, 1.63], [6.91, 6.59, 3.76], [8.64, 10.21, 3.54], [2.43, 6.1, 3.68]], "O": [[10.23, 4.55, 3.7], [0.89, 1.36, 3.46], [1.01, 3.17, 2.11], [4.34, 7.68, 5.36], [7.82, 4.23, 10.1], [4.04, 7.09, 0.22], [7.2, 6.96, 5.02], [1.41, 6.13, 4.57], [8.37, 7.38, 6.98], [9.14, 9.77, 4.73], [4.42, 0.47, 1.83], [2.87, 4.88, 3.28], [9.92, 3.03, 5.7], [3.58, 6.74, 7.75], [4.79, 3.11, 1.63], [5.67, 8.33, 9.04], [10.15, 7.05, 8.66], [10.21, 9.54, 7.19], [8.29, 9.32, 2.54], [3.43, 9.31, 9.88], [10.14, 4.53, 8.83], [8.71, 5.88, 0.62], [0.45, 5.84, 6.67], [8.35, 0.47, 3.31], [7.22, 8.92, 0.19], [9.11, 10.92, 0.48], [6.87, 1.26, 1.56], [9.49, 2.22, 10.22], [2.95, 9.45, 1.29], [3.9, 3.85, 7.59], [2.7, 10.57, 3.64], [0.59, 10.36, 5.2], [10.04, 0.82, 7.09], [1.15, 0.99, 1.07], [7.77, 1.49, 5.91], [0.94, 5.38, 1.27], [10.05, 10.83, 9.21], [6.64, 5.28, 0.97], [1.8, 7.88, 6.2], [8.77, 5.35, 5.85], [3.07, 7.21, 3.13], [7.0, 6.49, 9.99], [8.5, 2.83, 7.92], [3.42, 4.64, 10.36], [5.61, 6.69, 3.27], [5.21, 10.89, 8.68], [5.63, 3.1, 5.74], [4.82, 9.19, 3.13], [6.19, 4.87, 7.76], [0.26, 9.94, 2.65], [8.37, 8.51, 9.01], [7.89, 6.15, 2.91], [7.76, 3.53, 4.24], [1.45, 8.09, 10.97], [3.81, 9.28, 7.28], [5.88, 2.26, 8.21], [7.51, 0.6, 9.52], [10.73, 7.74, 5.3], [1.17, 5.74, 9.34], [1.79, 3.43, 8.39], [5.27, 1.55, 10.64], [9.88, 8.54, 0.57], [1.06, 3.53, 10.85], [6.25, 1.44, 3.79], [2.19, 3.13, 6.06]], "Si": [[4.46, 7.76, 3.79], [7.07, 8.11, 9.85], [4.51, 9.47, 8.7], [3.05, 8.34, 0.07], [5.97, 1.1, 9.28], [1.97, 4.3, 9.74], [11.04, 5.72, 8.17], [3.34, 7.85, 6.65], [1.09, 10.78, 3.73], [9.0, 0.68, 10.12], [3.75, 10.24, 2.47], [8.59, 9.41, 0.95], [9.15, 4.2, 4.76], [9.09, 2.02, 6.66], [6.82, 2.39, 4.95], [10.46, 9.3, 5.55], [8.99, 3.49, 9.29], [5.47, 3.54, 7.3], [5.3, 1.68, 1.19]], "Y": [[10.86, 6.67, 0.02], [4.84, 5.88, 9.09], [4.23, 5.14, 1.5], [0.55, 10.07, 0.59], [1.09, 3.78, 4.37]]}}, "density": {"method": "The volume that VASP's r²SCAN+rVV10 gave after the learned potential's quench.", "known_error": "It was 4% from the measured density (root mean square) in 45 oxide glasses and dense films.", "g_per_cm3": 2.65}, "thermal_conductivity": {"method": "Calculated by the harmonic theory of Allen and Feldman, in r²SCAN+rVV10 without spin, by our plane-wave PAW DFT code. That relaxed the cell's atoms again at its volume, to 0.003 eV/Å, and found its force constants by perturbation theory, at 500 eV and Γ. They were interpolated to 4×4×4 wavevectors, with the long-ranged forces of the Born charges. A mode's diffusivity sums its couplings to the others by the heat flux, and we gave that sum's delta function a Gaussian's standard deviation of 1.6 meV, which is four spacings of the lower half of the modes. The modes have Bose–Einstein statistics, and the structure is frozen at every temperature. Anharmonicity, the long free paths of sound waves, any electrons' heat and a film's interfaces are left out.", "known_error": "It usually reads low, and it failed its check on films. For about 55 bulk oxide glasses at room temperature, it gave a median 0.8 of the measured value, and 0.65 to 1.1 for eight in ten. About a quarter of those were measured as diffusivities, which we multiplied by our own heat capacities. For 19 oxide and nitride films the median was 0.8 too, but that range was 0.5 to 1.6, and it predicted the changes between one laboratory's films no better than assuming none. In–Zn and In–Ga–Zn oxides read 0.45 to 0.75, and no oxide of Hf or Zr could be checked. Other temperatures are nearly unchecked, and the cold values can be much lower still, as Si₃N₄'s was at 100 K.", "at_300_k_w_per_m_k": 0.725, "along_x_y_and_z_at_300_k_w_per_m_k": [0.621, 0.707, 0.848], "by_temperature_w_per_m_k": {"100 K": 0.38, "150 K": 0.513, "200 K": 0.605, "250 K": 0.673, "300 K": 0.725, "400 K": 0.799, "500 K": 0.849, "600 K": 0.882}}, "dielectric_response": {"method": "Perturbation theory in r²SCAN+rVV10 by our DFT code, on a shifted 2×2×2 mesh, with the ions' part from the harmonic modes at Γ. One soft mode can dominate that part in a cell.", "known_error": "These weren't themselves checked against measurements. In 356 oxide cells both constants were a median 2% above those of a method in VASP, whose static constant erred by about 25% against measured oxides. That one was 1.6 to 1.8 times too high for five of nine films with much La or Zr, and only 0.4 to 0.6 of the four highest measured constants, those of Nb₂O₅, SrTa₂O₆, LaLuO₃ and a bismuth borate.", "electronic_dielectric_constant": 2.43, "static_dielectric_constant": 5.33, "mean_born_charges_e": {"B": 2.31, "O": -1.68, "Si": 3.25, "Y": 3.53}}, "run_times": ["r²SCAN+rVV10 relaxation, perturbation theory with a field and Allen–Feldman sums in our DFT code (102 atoms): 470 s on 16 vCPUs (AMD EPYC)."]}